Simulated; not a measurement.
{"formula": "NbRhIn", "space_group": "P6_3/mmc", "property": "Bader charges", "method": {"name": "r²SCAN, with Bader's analysis of the density", "program": "our DFT code", "known_error": "In our tests on over 100 crystals, our DFT code's and VASP's mean charges of an element differed by 0.01 e in the median, and by about 0.3 e at most, in perchlorates, where our DFT code's match a calculation with all the electrons."}, "notes": ["A Bader charge is not an oxidation state: in a salt it's usually smaller, and in an alloy it also counts how the atoms share the space.", "Our own script averages the atoms' charges, and gives any maximum of the density on a bond between two like atoms of a non-metal or metalloid to those atoms.", "Electrons between the atoms, as in an electride, count as an atom's unless the density has a maximum there."], "values": {"mean_charges_e": {"Nb": 0.87, "Rh": -1.04, "In": 0.17}, "mean_basin_volumes_Å3": {"Nb": 15.3, "Rh": 19.2, "In": 16.6}}, "structure": {"cell": {"a": 4.661, "c": 5.423}, "sites": [["Nb", "2a", 0, 0, 0], ["Rh", "2c", "1/3", "2/3", 0.25], ["In", "2d", "1/3", "2/3", 0.75]], "relaxed_in": "r²SCAN", "starting_structure": "a calculated one from the Alexandria database"}, "ground_state": {"method": "r²SCAN", "program": "our DFT code", "energy_above_hull_meV_per_atom": 24, "magnetic_order": "none"}, "repeats": [{"of": "Bader's analysis", "report": ["The program critic2 divided VASP's r²SCAN density of our DFT code's structure among the atoms by Bader's method.", "Bader charges, in e, as each element's mean: Nb +0.86, Rh −1.03 and In +0.17."]}], "run_times": {"this_property": ["Our DFT code, r²SCAN single point with Bader charges (6 atoms, 1,089 k-points): 13 s on 4 vCPUs (AMD EPYC)."]}}